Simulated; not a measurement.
{"film": "amorphous In–Ga–Zn oxide (In:Ga:Zn = 1:3:2)", "defect": "one H in an oxygen vacancy", "method": "Plane-wave PAW DFT in VASP 6.6.1, with the potentials In_d, Ga_d_GW, Zn, O and H, at 450 eV, in a periodic amorphous cell of about 72 metal atoms, made self-consistent at the one k-point (¼, ¼, ¼). Each run begins with a rough one in PBEsol, which in a charged cell gives a BRMIX warning, as it starts from neutral atoms. Every run is a single point at a structure that r²SCAN relaxed in our DFT code, in a cell that a learned potential had quenched. A defect's structure is a minimum from a search about one site. It needn't be the lowest there, nor its charge the stable one. The cell has one defect for about 100 O, and a uniform background cancels any charge. Its O are matched to the perfect film's by the least movement, which also names any vacant site, and a distance from the defect is from the nearest of that site and its H. r²SCAN and LAK are meta-GGAs, and HSE06 is a screened hybrid. A shift is a core electron's binding energy, as XPS sees it, less its element's mean in the perfect cell. An initial-state shift has no hole, and is that of the depth of r²SCAN's 1s level, for the metals too. A shift with the hole comes from the cost in total energy of taking an electron from one atom's O 1s, In 3d, Ga 2p or Zn 2p shell and out of the cell, while the valence electrons relax, without spin, and the atoms and the other core electrons are held. That cost less the 1s level's depth is set against its mean over eight O, or two atoms of that metal, drawn at random from the perfect cell, and the difference is added to the initial-state shift. A defect's cell is aligned with the perfect one on the levels of the half of the atoms that lie furthest from the defect. The atoms described are any hydroxyl's O, the nearest metal to any H on metal and, where electrons are trapped, the nearby metal or pair of metals whose spheres gain most s electrons in r²SCAN. Beside an H, those must also match the metals that hold the electrons in our DFT code. If that leaves no O or no metal, the most changed one is added, which is that within 4 Å whose 1s level the defect moves most, up or down. In, Ga and Zn count as bonded to O within 2.65, 2.35 and 2.5 Å, and to H within 2.45, 2.2 and 2.25, and H to O within 1.3.", "film's_making": "The film is modelled by 8 cubic, periodic and stoichiometric cells of 168 atoms, with no surface and no hydrogen of their own. A learned potential cooled each from a melt, at 10 K/ps from 1,900 to 700 K, at no pressure. r²SCAN relaxed the cells to zero pressure, though a cube keeps a shear stress of about 1 GPa, and aged them: it put a vacancy (neutral, and +2) or a proton at each O, or a hydride beside each metal atom, relaxed, undid that and relaxed again, and kept any form that was over 0.04 eV lower with no O–O or metal–metal bond. A wider search can still find lower ones. A sputtered or ALD film isn't made so, and its structure may differ.", "known_errors": "An initial-state shift can have the wrong sign beside a defect: in our first 450 or so defects, r²SCAN's hole added 0.4 to 1.0 eV at a hydroxyl, and took 0.3 to 1.0 eV from a metal with trapped electrons, 0.2 ± 0.1 from a hydride's metal and 0.1 ± 0.2 from an O beside a vacancy. Beside a charged defect that was alone, with no free carriers, the shifts would be roughly 0.2 eV higher for each positive charge and lower for each negative one, which can be 100% of them, and that isn't added. The few drawn atoms leave the zero of the shifts with a hole unsure by about 0.04 eV, or 8% of a shift of 0.5 eV. In five defects' cells, a cutoff of 600 eV or four k-points moved r²SCAN's shifts by at most 0.01 eV, or 2% of their mean size. Between gases, such shifts were within about 5% of those of PySCF with all electrons, though each metal had only two or three gases. No larger cell was tried, and no second code has repeated a film.", "lab_check": "Against hydroxyls' measured O 1s shifts in eight crystalline hydroxides and oxyhydroxides, r²SCAN's were 14% (0.16 eV) off on average, mostly too small, which passes our bar of 25%. LAK's and HSE06's were 12% off. In amorphous InGaZnO₄, ZnGa₂O₄ and ZnAl₂O₄, seven separations of O 1s from a metal's line, less the same in that metal's own oxide, were 92% (0.23 eV) off in r²SCAN, which misses that bar, though the sources themselves scatter by 0.1 to 0.3 eV. The shifts of metal–metal bonds in GaSe and InSe had the right sign and were 33% too small, but are too few for a test. No shift at a vacancy or a hydride was checked.", "series": "XPS shifts: single H atoms in oxygen vacancies in amorphous In–Ga–Zn oxide (In:Ga:Zn = 1:3:2)", "cell": {"name": "cell 7, site 80", "atoms_with_no_defect": "In12 Ga36 Zn24 O96", "side_Å": 12.93, "film's_density_g/cm³": 5.48}, "charge": "+1", "hydrogen_is": "H on metal", "metals_about_the_vacant_site_in_the_perfect_film": "In2Ga", "atoms_within_4_Å_of_the_defect_or_described_below,_by_their_numbers_in_this_cell,_xyz_in_Å": "the vacant site: 0.11 -0.11 0.19; H 167: 0.00 0.00 0.00; In 8: 0.30 -1.66 -0.83; In 6: -0.11 1.94 -0.21; O 136: -1.72 -1.21 1.91; O 104: 0.87 -2.57 1.14; Ga 16: -0.06 -1.71 2.50; O 142: 1.53 1.87 -1.50; O 123: -0.25 -0.51 -2.80; O 99: -1.47 1.91 -1.86; O 85: -1.47 2.36 1.30; O 78: 2.23 -1.28 -1.70; Zn 59: 1.45 0.45 -2.80; Ga 35: -1.92 0.28 -2.55; O 114: 0.82 -0.43 3.38; O 132: 3.20 0.91 0.99; O 152: -2.92 -0.90 -1.57; O 98: -1.12 -3.10 -1.03; O 105: 1.19 3.02 1.22; Zn 60: 3.53 -0.24 -0.64; Zn 54: -0.12 2.56 2.82; Ga 44: -3.82 -0.96 0.01", "atoms": [{"line": "O 1s of atom 104", "is": "the most changed O within 4 Å", "neighbours_(and_how_many_O_each_metal_has)": "Ga at 1.84 Å (4 O), Ga at 1.86 Å (4 O), In at 2.24 Å (5 O)", "from_the_defect_Å": 2.74, "in_the_perfect_film": "Ga at 1.83 Å (4 O), Ga at 1.90 Å (4 O), In at 2.26 Å (6 O)", "moved_from_there_Å": 0.09, "initial-state_shift_in_r²SCAN_eV": 0.43, "of_which_the_change_from_the_perfect_film_eV": 0.43, "shift_with_the_hole_eV": {"r²SCAN": 0.42, "LAK": 0.46, "HSE06": 0.44}}, {"line": "In 3d of atom 8", "is": "the nearest metal to an H on metal", "neighbours": "O at 2.03, 2.15, 2.24, 2.35 and 2.53 Å; H at 1.88 Å; nearest metal Zn at 3.10 Å", "from_the_defect_Å": 1.86, "in_the_perfect_film": "O at 2.05, 2.07, 2.15, 2.26, 2.32 and 2.39 Å; nearest metal Ga at 2.98 Å", "moved_from_there_Å": 0.23, "initial-state_shift_in_r²SCAN_eV": 0.54, "of_which_the_change_from_the_perfect_film_eV": 0.62, "shift_with_the_hole_eV": {"r²SCAN": 0.3, "LAK": 0.33, "HSE06": 0.3}}], "other_atoms_within_4_Å": {"columns": "the atom (and its neighbours), its distance from the defect in Å, its initial-state shift in r²SCAN, and the change in that from the perfect film, in eV", "rows": ["In 6 (4 O and 1 H, was 5 O) 1.95 0.50 0.69", "O 136 (In2Ga) 2.74 -0.27 0.31", "Ga 16 (4 O) 2.81 0.07 0.43", "O 142 (InGaZn) 2.85 0.07 0.12", "O 123 (InGaZn2) 2.85 0.50 0.03", "O 99 (InGa2) 3.04 0.09 0.05", "O 85 (InGaZn) 3.07 -0.12 0.34", "O 78 (InGaZn2) 3.07 0.36 0.12", "Zn 59 (4 O) 3.19 -0.01 0.02", "Ga 35 (4 O) 3.21 -0.04 0.02", "O 114 (Ga2) 3.28 -0.46 -0.10", "O 132 (Ga2Zn) 3.35 -0.15 0.08", "O 152 (Ga2Zn) 3.43 0.09 0.04", "O 98 (InGaZn) 3.45 -0.58 -0.01", "O 105 (In2GaZn) 3.46 0.24 0.14", "Zn 60 (4 O) 3.52 -0.20 0.05", "Zn 54 (4 O) 3.75 0.20 0.18", "Ga 44 (4 O) 3.94 -0.35 0.04"]}, "initial-state_shifts_in_r²SCAN_of_the_cell's_95_O": {"mean_change_from_the_perfect_film_of_the_12_within_4_Å_eV": 0.13, "greatest_eV": {"here": 0.96, "at_the_same_sites_in_the_perfect_film": 0.91}, "number_over_+0.8_eV": {"here": 2, "at_the_same_sites_in_the_perfect_film": 1}}, "rough_addition_to_the_shifts_beside_the_defect_if_it_were_alone,_with_no_background_or_free_carriers,_as_a_point_charge_in_the_film's_calculated_static_permittivity_eV": 0.23, "mean_seconds_for_one_hole_on_16_vCPUs,_with_the_last_two_starting_from_r²SCAN's_orbitals": {"the start in PBEsol": 310, "r²SCAN": 482, "LAK": 480, "HSE06": 2812}, "run_times": ["r²SCAN ground state, with core levels and field gradients, in VASP, 2 runs (168 atoms): 778 to 1,484 s each on 16 vCPUs (AMD EPYC, Intel Xeon).", "single points with a core hole in r²SCAN, then LAK, then HSE06, in VASP, 2 runs (168 atoms): 3,539 to 4,634 s each on 16 vCPUs (AMD EPYC, Intel Xeon).", "LAK ground state, with core levels and field gradients, in VASP (168 atoms): 707 s on 16 vCPUs (Intel Xeon).", "HSE06 ground state, with core levels and field gradients, in VASP (168 atoms): 3,110 s on 16 vCPUs (AMD EPYC)."]}